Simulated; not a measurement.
{"formula": "Al2IrO6", "space_group": "P4_2/mnm", "property": "a calculation that gave no result", "of": {"calculation": "spin-polarised G₀W₀", "settings": {"start": "HSE06"}}, "method": {"name": "spin-polarised G₀W₀, for the crystal as relaxed in r²SCAN", "program": "VASP 6.6.1"}, "notes": ["The remaining notes are on the crystal's structure and ground state.", "Without a U, r²SCAN can turn an insulating oxide or halide with moments into a metal.", "The magnetic orders were compared without spin–orbit coupling, which is strong on Ir, and can change which is lowest.", "r²SCAN can give a metal moments that are too large, or that the real one lacks, and can choose the wrong order."], "structure": {"cell": {"a": 4.398, "c": 8.813}, "sites": [["Al", "4e", 0, 0, 0.332], ["Ir", "2a", 0, 0, 0], ["O", "4f", 0.3031, 0.3031, 0], ["O", "8j", 0.301, 0.301, 0.3299]], "relaxed_in": "r²SCAN", "starting_structure": "a calculated one from the Alexandria database"}, "ground_state": {"method": "r²SCAN", "program": "our DFT code", "energy_above_hull_meV_per_atom": 42, "magnetic_order": "antiferromagnetic"}, "notes_on_the_results": {"notes": ["In so large a cell the basis's effect is found with parallel spins, and with those r²SCAN+U left no gap."]}, "run_times": {"this_calculation": ["VASP, ground state for G₀W₀, unfinished (18 atoms, 2 k-points): 87 s on 16 vCPUs (AMD EPYC)."]}}